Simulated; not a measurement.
{"formula": "BaAs2O6", "space_group": "P-31m", "property": "Seebeck coefficient against doping and temperature", "of": {"carriers": "electrons"}, "method": {"name": "Boltzmann equation at a constant relaxation time, on r²SCAN's bands with spin–orbit coupling", "program": "The DFT code and BoltzTraP2 26.3.1", "known_error": "In our only tests with gaps over 1 eV in r²SCAN, on three oxides and TiCoSb, whose gaps reach 2.2 eV, it fell short of all 14 measured coefficients, typically by a third."}, "notes": ["BoltzTraP2 interpolated the bands from 82 k-points that symmetry leaves distinct, and misses further points near the edges by about 1 meV.", "Each mass is that of one parabolic band with as many electrons and the same conductivity or Seebeck coefficient.", "The values without an axis are for grains of all orientations side by side.", "While one sign of carrier conducts, the coefficient depends on how the relaxation time changes with energy, and not on its length. The second set of values has scattering in proportion to the density of states, which in doped crystals missed measurements by more, nearly always falling short, and sometimes had the wrong sign.", "The highest power factor is sought among the dopings of 10¹⁷ to 10²¹ per cm³ that give the coefficient the carriers' own sign, and leave the Fermi level within 0.5 eV of the gap.", "Doping only moves the Fermi level in the static crystal's bands, which is crude at 10²¹ per cm³. Phonon drag and polarons are left out, and whether the crystal can be so doped or so heated isn't calculated.", "The remaining notes are on the crystal's structure and ground state.", "The gap in r²SCAN is typically 20 to 30% too narrow, by our tests."], "caution": "Some of these results are doubtful; see the notes after them.", "values": {"net_doping_per_cm3": [1e+18, 1e+19, 1e+20, 1e+21], "seebeck_coefficient_microvolt_per_K": {"300 K": [-400, -210, -68, null], "600 K": [-492, -296, -124, null], "900 K": [-546, -350, -167, null]}, "seebeck_coefficient_with_scattering_by_density_of_states_microvolt_per_K": {"300 K": [-349, -165, -40, null], "600 K": [-439, -245, -81, null], "900 K": [-490, -294, -115, null]}, "seebeck_coefficient_by_axis_microvolt_per_K": {"a": {"300 K": [-400, -210, -68, null], "600 K": [-492, -297, -125, null], "900 K": [-548, -351, -169, null]}, "c": {"300 K": [-399, -209, -66, null], "600 K": [-489, -294, -121, null], "900 K": [-542, -345, -161, null]}}, "conductivity_over_relaxation_time_1e18_per_ohm_m_s": {"300 K": [0.057, 0.56, 5.2, null], "600 K": [0.054, 0.54, 5.0, null], "900 K": [0.051, 0.51, 4.8, null]}, "conductivity_over_relaxation_time_by_axis_1e18_per_ohm_m_s": {"a": {"300 K": [0.063, 0.63, 5.8, null], "600 K": [0.06, 0.6, 5.6, null], "900 K": [0.057, 0.57, 5.4, null]}, "c": {"300 K": [0.045, 0.44, 4.0, null], "600 K": [0.042, 0.41, 3.8, null], "900 K": [0.039, 0.39, 3.6, null]}}, "fermi_level_above_the_conduction_band_bottom_eV": {"300 K": [-0.05, 0.01, 0.15, null], "600 K": [-0.17, -0.04, 0.13, null], "900 K": [-0.3, -0.12, 0.11, null]}, "conductivity_mass_in_electron_masses": {"300 K": [0.49, 0.5, 0.54, null], "600 K": [0.52, 0.53, 0.56, null], "900 K": [0.55, 0.56, 0.59, null]}, "seebeck_mass_in_electron_masses": {"300 K": [0.48, 0.49, 0.5, null], "600 K": [0.49, 0.49, 0.51, null], "900 K": [0.5, 0.5, 0.51, null]}, "highest_power_factor_over_relaxation_time_1e10_W_per_m_K2_s": {"300 K": 2.9, "600 K": 7.8, "900 K": 14}, "doping_at_that_power_factor_per_cm3": {"300 K": 3e+19, "600 K": 8e+19, "900 K": 1e+20}, "seebeck_coefficient_at_that_power_factor_microvolt_per_K": {"300 K": -130, "600 K": -136, "900 K": -141}, "gap_of_these_bands_eV": 4.31}, "structure": {"cell": {"a": 4.898, "c": 5.867}, "sites": [["Ba", "1a", 0, 0, 0], ["As", "2d", "1/3", "2/3", 0.5], ["O", "6k", 0.3873, 0, 0.3221]], "relaxed_in": "r²SCAN", "starting_structure": "a calculated one from the Open Quantum Materials Database"}, "ground_state": {"method": "r²SCAN", "program": "dft", "energy_above_hull_meV_per_atom": 0, "magnetic_order": "none"}, "notes_on_the_results": {"notes": ["The bands have a gap of 4.31 eV, against a gap of 4.31 eV without spin–orbit coupling.", "Within 0.3 eV of their bottom, the conduction bands have minima at Γ (one valley).", "A null Seebeck coefficient at one doping is where the Fermi level would lie over 0.5 eV beyond the gap, which wasn't calculated."]}, "run_times": {"this_property": ["r²SCAN+SOC single point with band energies, 2 runs (9 atoms, 81 k-points): 11 s (bands at 64 k-points) and 13 s (bands at 55 k-points) on 16 vCPUs (Intel Xeon).", "r²SCAN+SOC single point with band energies (9 atoms, 81 k-points, bands at 3 k-points): 10 s on 4 vCPUs (Intel Xeon).", "BoltzTraP2, band interpolation and Boltzmann transport (9 atoms, 9 bands, 82 irreducible k-points): 11 s on 4 vCPUs (AMD EPYC).", "BoltzTraP2, band interpolation and search for valleys (9 atoms, 9 bands, 82 irreducible k-points): 4 s on 4 vCPUs (AMD EPYC).", "Together these used 8.1 vCPU-minutes."]}}